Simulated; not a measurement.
{"material": "amorphous SiO₂/largely crystalline HfO₂ with an oxide layer of 75% V and 25% Sr", "family": "dipole layers between amorphous silica and largely crystalline hafnia", "design": {"dopant": "V", "codopant": "Sr", "share": 25}, "added_cations_1e14_per_cm2": {"Sr": 1.81, "V": 5.44}, "method": "Learned potentials made this structure. NEP89 quenched the two films, and PET-MAD relaxed them, and then, with every mass set to 25 u, melted the middle of the stack at 5000 K, held it at 3200 K for 4.5 ps, cooled it to 1400 K in 9 ps and then to 100 K, and relaxed it. r²SCAN at 500 eV (PAW, Γ point, dipole correction) then relaxed it for up to 12 steps, towards 0.12 eV/Å. Atoms tagged 0 stayed where the potentials put them, and those tagged 2 moved as one body. The undoped stacks' and crystalline oxides' values were calculated beforehand in the DFT code, with the same PAW files. A threshold shift is the vacuum step of a blank, which is the same stack with a layer of HfO₂, less this stack's.", "check_against_measurements": "This method missed its check: for six elements, differences between mean shifts were 0.32 V off, where 0.25 was allowed and predicting no change gives 0.44. That supports a large change's direction, and not its size. The other quantities are unchecked. Measured with Sr alone, in other stacks: the most negative of five caps of unknown dose (Kirsch et al., Applied Physics Letters, 2008), whose shifts were 0.25 to 0.6 V in size (Sivasubramani et al., VLSI Symposium 2007). No measured shift was compared for V.", "limits": "There is no silicon channel, gate metal or fixed charge, and the layer was put at the interface by hand. The potentials have no explicit long-range electrostatics. PET-MAD's energies favour large dipoles more than r²SCAN's do, so it probably exaggerates differences between layers. The slab's free faces can set its gap. The melt's height is fixed by an assumed volume for each oxide, which the added thickness mostly repeats.", "note": "This is one small glass. Its step scatters from glass to glass by 0.6 to 1.2 V, depending on the layer, so only the mean of many is a prediction. A state's shares are as the DFT code divides it among the atoms, and another division would give other shares.", "zero_of_the_shifts": "The blank only adds HfO₂ to HfO₂, which should shift nothing, yet its vacuum step lies 0.26 ± 0.05 V from that of the stack with no layer, for an unknown cause. So the zero of these shifts is unsure by about that much, and those from the blank were mostly more negative than the measured ones.", "threshold_shift_of_all_cells_V": {"mean": -0.378, "standard_error": 0.071, "cells": 126, "mean_from_the_stack_with_no_layer": -0.111}, "r2SCAN": {"vacuum_step_hafnia_less_silica_eV": -1.717, "slab_gap_eV": 0.832, "highest_filled_state_shares": {"Si": 0.07, "O": 0.92, "Hf": 0.0, "Sr": 0.0, "V": 0.01}, "lowest_empty_state_shares": {"Si": 0.0, "O": 0.24, "Hf": 0.04, "Sr": 0.0, "V": 0.72}, "threshold_shift_V": -0.425, "largest_force_left_eV_per_angstrom": 0.114, "dopants": {"Sr": {"effective_coordination_number": 5.34, "oxygen_bond_angstrom": 2.554, "share_of_its_oxygens_on_Si": 0.2, "share_of_its_oxygens_on_Hf": 0.3}, "V": {"effective_coordination_number": 4.01, "oxygen_bond_angstrom": 1.731, "share_of_its_oxygens_on_Si": 0.2, "share_of_its_oxygens_on_Hf": 0.6}}, "Si_O_Si_bridges": 44, "oxygens_on_one_Si": 8, "O_O_bonds": 0}, "structure_from_the_learned_potentials": {"cell_angstrom": [10.5, 10.5, 30.0], "elements": "Si Si O O O Si O Si Si O O Si O O Si O O O O O O Si O O Si Si Si Si O O O Si O O O O Si O Si O O O O O Si O O O Si O O Si O Si O O Si O O O Si O Si O O O O O Si O Si O Hf O Hf O O O O O O O O O Hf Hf Hf Hf O O O O O O O Hf Hf Hf O O O O O Hf Hf O O O O Hf O Hf O O O Hf O Hf Hf O Hf O O Hf O O O O Hf Hf Hf O Hf O O O O O Hf O Hf O O O O O O Sr O O V O V V O O V O V O Sr O O O O O V O O", "tags": "1101001110111000010010110100001001100010000000110111110001011111001110111111111111212121212221121122212222212222121221221212122121211121211112221111111111111111111111111", "positions_angstrom": [[9.624, 5.349, 12.77], [5.753, 7.553, 9.678], [6.332, 1.3, 5.361], [3.711, 4.182, 12.802], [5.314, 8.679, 8.568], [4.929, 1.329, 6.215], [3.6, 1.742, 12.117], [7.691, 3.96, 10.746], [0.879, 6.232, 10.542], [9.841, 3.925, 7.088], [6.129, 4.172, 11.348], [8.975, 1.272, 11.755], [1.474, 3.055, 11.462], [1.359, 10.039, 5.608], [8.41, 9.022, 7.555], [3.289, 8.158, 5.788], [5.456, 6.79, 6.584], [8.528, 5.026, 11.642], [3.045, 9.826, 7.801], [9.927, 9.384, 7.126], [4.52, 6.624, 10.187], [8.284, 3.799, 7.55], [2.158, 0.972, 10.055], [10.231, 1.084, 10.764], [10.483, 0.13, 6.253], [9.301, 8.212, 13.209], [7.74, 1.018, 6.135], [6.879, 6.454, 7.279], [4.402, 2.863, 6.295], [0.426, 1.409, 7.123], [0.356, 8.763, 13.34], [3.821, 6.833, 6.567], [3.861, 0.31, 5.524], [5.684, 2.628, 16.501], [9.886, 4.161, 13.865], [8.003, 7.577, 6.95], [0.567, 2.962, 7.514], [3.082, 6.84, 8.045], [0.963, 2.016, 10.329], [7.867, 2.301, 7.122], [8.279, 9.181, 9.147], [9.19, 0.723, 5.382], [6.716, 6.516, 8.898], [3.444, 5.372, 5.94], [4.472, 10.071, 8.574], [1.948, 3.514, 6.94], [9.694, 1.594, 13.209], [4.438, 10.464, 10.158], [2.856, 9.693, 6.17], [9.237, 6.641, 13.697], [8.068, 2.511, 11.327], [3.461, 5.81, 9.232], [6.525, 8.321, 10.874], [10.499, 2.664, 14.154], [8.104, 3.951, 9.142], [0.556, 2.949, 9.132], [3.469, 4.04, 6.89], [0.558, 5.675, 12.097], [7.447, 10.14, 6.917], [8.35, 9.159, 14.047], [5.395, 4.089, 12.816], [2.802, 9.888, 12.197], [2.627, 2.962, 12.582], [10.238, 6.354, 9.522], [3.98, 4.497, 8.395], [5.157, 0.792, 7.748], [2.227, 5.388, 10.144], [8.027, 10.486, 11.513], [3.276, 0.505, 11.118], [7.414, 4.981, 6.854], [7.99, 9.048, 10.736], [9.02, 8.155, 11.609], [7.754, 7.678, 20.499], [5.83, 9.431, 17.043], [7.612, 1.372, 20.298], [5.229, 5.217, 19.429], [6.079, 0.224, 14.79], [2.961, 10.137, 17.934], [6.432, 5.162, 16.889], [6.939, 7.31, 15.624], [9.783, 7.127, 18.57], [9.305, 2.807, 20.934], [2.407, 9.598, 24.63], [5.818, 7.887, 21.011], [2.405, 2.913, 23.105], [0.508, 1.613, 20.456], [5.904, 8.162, 23.111], [7.455, 9.595, 15.792], [4.155, 6.759, 22.625], [5.917, 2.608, 21.037], [9.406, 9.594, 24.635], [7.654, 9.281, 22.818], [2.404, 1.537, 24.577], [6.992, 7.599, 18.637], [5.896, 1.083, 19.116], [4.157, 0.248, 24.202], [10.027, 1.2, 17.348], [5.786, 3.616, 18.321], [2.405, 6.788, 24.58], [0.655, 9.281, 22.815], [0.658, 6.76, 22.624], [9.411, 0.841, 19.356], [0.655, 4.031, 22.812], [5.905, 2.914, 23.105], [7.656, 0.247, 24.203], [2.403, 4.346, 24.631], [7.654, 6.761, 22.624], [8.12, 5.593, 20.162], [4.154, 1.51, 22.621], [7.656, 5.497, 24.204], [0.658, 1.509, 22.619], [9.405, 2.913, 23.105], [9.632, 7.994, 21.041], [5.906, 4.342, 24.634], [1.107, 7.509, 16.196], [4.155, 5.497, 24.206], [7.656, 1.509, 22.62], [5.696, 9.458, 19.003], [0.656, 5.497, 24.203], [9.406, 6.784, 24.578], [0.764, 6.876, 20.323], [4.156, 4.032, 22.817], [4.318, 6.627, 15.707], [9.405, 8.163, 23.109], [4.114, 8.042, 18.969], [4.158, 9.284, 22.814], [9.405, 1.533, 24.573], [8.994, 4.763, 17.824], [2.406, 8.164, 23.108], [4.199, 6.635, 20.388], [0.656, 0.248, 24.201], [3.927, 2.927, 18.844], [8.114, 6.611, 17.395], [7.398, 9.762, 20.126], [5.905, 9.591, 24.639], [2.426, 7.959, 21.003], [9.406, 4.344, 24.632], [2.223, 4.726, 17.172], [4.242, 1.682, 20.461], [8.302, 0.567, 16.719], [2.13, 3.996, 18.863], [5.906, 1.532, 24.572], [7.656, 4.032, 22.815], [5.902, 6.783, 24.58], [1.574, 7.726, 11.01], [1.656, 2.887, 13.909], [5.875, 5.287, 13.85], [3.721, 9.294, 15.764], [2.35, 2.594, 20.893], [5.749, 2.735, 13.629], [5.822, 6.036, 15.466], [10.383, 2.279, 15.698], [1.87, 8.444, 12.518], [2.661, 9.403, 19.367], [0.786, 2.433, 18.605], [0.17, 4.83, 19.852], [5.31, 1.746, 15.063], [2.471, 5.603, 20.09], [8.994, 4.36, 19.488], [0.453, 9.982, 17.07], [2.079, 5.495, 14.991], [2.752, 7.565, 13.588], [1.533, 10.434, 20.185], [9.006, 8.254, 16.582], [3.74, 1.32, 15.144], [7.634, 3.06, 19.035], [0.211, 8.275, 17.321], [1.387, 8.144, 18.793], [4.131, 10.189, 20.266]]}, "structure_after_r2SCAN": {"cell_angstrom": [10.5, 10.5, 30.0], "elements": "Si Si O O O Si O Si Si O O Si O O Si O O O O O O Si O O Si Si Si Si O O O Si O O O O Si O Si O O O O O Si O O O Si O O Si O Si O O Si O O O Si O Si O O O O O Si O Si O Hf O Hf O O O O O O O O O Hf Hf Hf Hf O O O O O O O Hf Hf Hf O O O O O Hf Hf O O O O Hf O Hf O O O Hf O Hf Hf O Hf O O Hf O O O O Hf Hf Hf O Hf O O O O O Hf O Hf O O O O O O Sr O O V O V V O O V O V O Sr O O O O O V O O", "tags": "1101001110111000010010110100001001100010000000110111110001011111001110111111111111212121212221121122212222212222121221221212122121211121211112221111111111111111111111111", "positions_angstrom": [[9.599, 5.229, 12.715], [5.738, 7.54, 9.67], [6.332, 1.3, 5.361], [3.642, 4.078, 12.684], [5.314, 8.679, 8.568], [4.929, 1.329, 6.215], [3.522, 1.64, 12.07], [7.635, 3.905, 10.702], [0.838, 6.07, 10.475], [9.841, 3.925, 7.088], [6.046, 4.105, 11.203], [8.901, 1.207, 11.673], [1.362, 2.909, 11.446], [1.359, 10.039, 5.608], [8.41, 9.022, 7.555], [3.289, 8.158, 5.788], [5.456, 6.79, 6.584], [8.449, 4.944, 11.642], [3.045, 9.826, 7.801], [9.927, 9.384, 7.126], [4.501, 6.623, 10.187], [8.284, 3.799, 7.55], [2.058, 0.84, 10.03], [10.098, 1.019, 10.611], [10.483, 0.13, 6.253], [9.331, 8.092, 13.094], [7.74, 1.018, 6.135], [6.879, 6.454, 7.279], [4.402, 2.863, 6.295], [0.426, 1.409, 7.123], [0.383, 8.627, 13.286], [3.821, 6.833, 6.567], [3.861, 0.31, 5.524], [5.738, 2.408, 16.262], [9.84, 4.047, 13.82], [8.003, 7.577, 6.95], [0.567, 2.962, 7.514], [3.082, 6.84, 8.045], [0.879, 1.913, 10.267], [7.867, 2.301, 7.122], [8.279, 9.181, 9.147], [9.19, 0.723, 5.382], [6.716, 6.516, 8.898], [3.444, 5.372, 5.94], [4.472, 10.071, 8.574], [1.948, 3.514, 6.94], [9.684, 1.5, 13.09], [4.411, 10.445, 10.15], [2.856, 9.693, 6.17], [9.242, 6.54, 13.61], [7.988, 2.452, 11.286], [3.457, 5.801, 9.226], [6.515, 8.27, 10.884], [10.461, 2.551, 14.065], [8.104, 3.951, 9.142], [0.556, 2.949, 9.132], [3.469, 4.04, 6.89], [0.538, 5.518, 12.039], [7.447, 10.14, 6.917], [8.346, 9.04, 13.876], [5.324, 3.965, 12.661], [2.772, 9.766, 12.144], [2.554, 2.852, 12.517], [10.2, 6.134, 9.462], [3.98, 4.497, 8.395], [5.157, 0.792, 7.748], [2.243, 5.31, 10.129], [7.957, 10.42, 11.505], [3.203, 0.411, 11.077], [7.414, 4.981, 6.854], [7.97, 8.997, 10.718], [9.066, 8.095, 11.495], [7.863, 7.384, 20.183], [5.799, 9.163, 16.774], [7.722, 1.057, 20.019], [5.325, 4.916, 19.178], [6.16, 0.062, 14.572], [3.019, 9.825, 17.62], [6.504, 4.907, 16.679], [6.961, 7.082, 15.416], [9.846, 6.853, 18.281], [9.417, 2.511, 20.64], [2.518, 9.284, 24.32], [5.924, 7.593, 20.698], [2.515, 2.6, 22.795], [0.622, 1.296, 20.186], [6.015, 7.848, 22.801], [7.458, 9.367, 15.618], [4.266, 6.445, 22.315], [6.019, 2.334, 20.708], [9.517, 9.28, 24.325], [7.765, 8.967, 22.508], [2.515, 1.223, 24.267], [7.077, 7.339, 18.332], [6.002, 0.785, 18.837], [4.268, -0.066, 23.892], [10.058, 0.913, 17.151], [5.899, 3.312, 18.108], [2.516, 6.474, 24.27], [0.766, 8.967, 22.505], [0.769, 6.446, 22.314], [9.536, 0.481, 19.144], [0.766, 3.717, 22.502], [6.016, 2.6, 22.795], [7.767, -0.067, 23.893], [2.514, 4.032, 24.322], [7.764, 6.447, 22.314], [8.193, 5.269, 19.792], [4.265, 1.196, 22.311], [7.766, 5.183, 23.894], [0.768, 1.195, 22.309], [9.516, 2.599, 22.795], [9.736, 7.692, 20.736], [6.017, 4.028, 24.324], [1.129, 7.25, 15.904], [4.266, 5.184, 23.896], [7.767, 1.195, 22.31], [5.777, 9.157, 18.737], [0.767, 5.183, 23.893], [9.516, 6.47, 24.268], [0.859, 6.57, 20.02], [4.266, 3.718, 22.507], [4.338, 6.421, 15.609], [9.516, 7.849, 22.799], [4.189, 7.743, 18.683], [4.269, 8.97, 22.504], [9.516, 1.219, 24.264], [9.118, 4.475, 17.488], [2.517, 7.85, 22.798], [4.29, 6.336, 20.103], [0.767, -0.066, 23.891], [4.027, 2.62, 18.554], [8.197, 6.324, 17.111], [7.501, 9.468, 19.841], [6.015, 9.278, 24.329], [2.52, 7.656, 20.696], [9.517, 4.03, 24.322], [2.303, 4.426, 16.896], [4.336, 1.374, 20.162], [8.307, 0.278, 16.614], [2.232, 3.684, 18.578], [6.017, 1.218, 24.262], [7.767, 3.718, 22.505], [6.013, 6.469, 24.27], [1.488, 7.603, 10.926], [1.623, 2.784, 13.866], [5.822, 5.147, 13.687], [3.749, 9.071, 15.412], [2.46, 2.289, 20.604], [5.693, 2.593, 13.426], [5.828, 5.822, 15.32], [10.322, 2.088, 15.576], [1.863, 8.297, 12.414], [2.75, 9.077, 19.047], [0.845, 2.154, 18.348], [0.269, 4.551, 19.548], [5.337, 1.543, 14.834], [2.571, 5.306, 19.783], [9.116, 4.049, 19.141], [0.499, 9.72, 16.782], [2.139, 5.303, 14.766], [2.79, 7.395, 13.43], [1.648, 10.132, 19.88], [9.049, 8.002, 16.328], [3.776, 1.079, 14.937], [7.791, 2.72, 18.711], [0.254, 8.013, 17.04], [1.466, 7.839, 18.483], [4.221, 9.891, 19.957]]}, "run_times": ["melt and quench of 2 cells with the learned potential PET-MAD, 64 runs (169 atoms): 2,301 to 7,429 s each on 4 vCPUs (AMD EPYC, Intel Xeon).", "r²SCAN relaxation, 128 runs (169 atoms): 111 to 795 s each on 16 vCPUs (AMD EPYC, Intel Xeon).", "HSE06 single point, 4 runs (169 atoms): 723 to 1,147 s each on 16 vCPUs (AMD EPYC, Intel Xeon)."]}